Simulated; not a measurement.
{"formula": "Ga2GeO5", "space_group": "Cmcm", "property": "point defect", "of": {"defect": "Si on Ga's site"}, "method": {"name": "HSE06 supercell at one k-point, with the atoms held where r²SCAN left them after a search in PBEsol, and corrected for its size", "program": "VASP 6.6.1, with our DFT code for the band gap and the permittivities, and pydefect 0.10.1 for the correction"}, "notes": ["Charges from +1 to −1 were calculated, in a supercell of 80 atoms whose images lie 9.6 Å apart. There, at one mean-value k-point, away from Γ, VASP relaxed eleven defect structures with PBEsol, and then, with r²SCAN, the best at each charge that the defect held. A relaxation stops, often at its first step in the second functional, once it is predicted to gain under 4 meV more in the first or 8 meV in the second, and that gain is counted. One that runs out of steps may have up to 50 meV left. The size correction (after Kumagai and Oba) uses a static permittivity of 10 to 36 by axis.", "Only the nearest neighbours are listed, so longer bonds may be left out.", "The remaining notes are on the crystal's structure and ground state.", "The gap in r²SCAN is typically 20 to 30% too narrow, by our tests."], "caution": "Some of these results are doubtful; see the notes after them.", "structure": {"cell": {"a": 3.65, "b": 9.767, "c": 9.594}, "sites": [["Ga", "8f", 0, 0.133, 0.0678], ["Ge", "4c", 0, 0.8149, 0.25], ["O", "4c", 0, 0.2566, 0.25], ["O", "8f", 0, 0.0549, 0.6157], ["O", "8f", 0, 0.3112, 0.589]], "relaxed_in": "r²SCAN", "starting_structure": "a calculated one from the Alexandria database"}, "values": {"host_band_gap_eV": 4.55, "stable_charges": [1, 0], "transition_levels": [{"charges": "+1/0", "above_valence_band_eV": 4.53, "below_conduction_band_eV": 0.02, "kind": "shallow donor"}]}, "ground_state": {"method": "r²SCAN", "program": "our DFT code", "energy_above_hull_meV_per_atom": 56, "magnetic_order": "none"}, "notes_on_the_results": {"notes": ["VASP then ran HSE06 on two of the defect's structures and on the perfect cell, with the atoms held. Those are the states that were stable in r²SCAN or might become so, and the hybrid hasn't tested any other charge. The valence-band top is the perfect cell's highest level, moved by r²SCAN's step from its k-point to the true top, and the gap of 4.5 eV is HSE06's by our DFT code.", "As the Fermi level rises through the gap, the defect's charge goes from +1 to 0. (+1/0) is shallow: no deeper state of its electron was found, and a hydrogen-like model with a calculated band mass of 0.28 free-electron masses binds it by roughly 0.016 eV. No negative state was found to be stable in the gap.", "Counting from the valence-band top, the study from r²SCAN's energies, in the same gap, has (+1/0) shallow, about 0.016 eV from the conduction-band bottom by a hydrogen-like model.", "At a charge of +1, it has 6 O at 1.76 to 2.11 Å, where Ga had 6 O at 1.89 to 2.30 Å.", "In HSE06 some of the charge is in a band at a charge of 0, so that state is left out.", "At a charge of −1 the extra electrons spread widely from each of the search's usual starting structures that settled in PBEsol, whose conduction band lies too low. So four distorted starting structures were relaxed again at a k-point where that band lies 1.17 eV higher. The lowest structure that kept those electrons localised was relaxed in r²SCAN at the usual k-point, and kept them there too.", "These further numbers aren't settled. A state at a charge of 0 isn't counted, since some of the charge is in a band. If it is counted, then by HSE06's own states, at +1 and 0, (+1/0) lies 0.51 eV inside the conduction band. The energy of so spread an electron depends on the cell. At its one k-point, the perfect crystal's lowest empty level lies 0.81 eV above the conduction-band bottom, and the electron gains up to 0.15 eV by exchange with itself.", "A shallow level's depth isn't the hybrid's own, since the model takes its mass and permittivity from the study in r²SCAN. HSE06 often makes so wide a gap too narrow, by a few tenths of an eV or, in the widest, by over 2 eV, so levels may lie further from one edge or both than is given, and one just inside the true gap may be missed."], "on_the_method": {"known_error": "Twenty donors' levels were 0.13 eV from measured ones on average, but the eight deeper than 0.1 eV were 0.3 off and the worst 1.2."}}, "run_times": {"this_property": ["Our DFT code, r²SCAN single point (16 atoms, 81 k-points): 7 s on 4 vCPUs (AMD EPYC).", "Our DFT code, HSE06 single point with band energies (16 atoms, 30 k-points, bands at 3 k-points): 43 s on 16 vCPUs (AMD EPYC).", "Our DFT code, r²SCAN single point with band energies (16 atoms, 108 k-points, bands at 4 k-points): 9 s on 4 vCPUs (AMD EPYC).", "Our DFT code, r²SCAN DFPT Γ-point phonons, permittivity and Born charges with their ground state (16 atoms, 81 k-points, further k-points of its own for the field's response): 37 s on 16 vCPUs (AMD EPYC).", "pydefect, finite-size charge corrections, 18 runs: 2 to 5 s each on 4 vCPUs (AMD EPYC), summing to 69 s.", "Its runs, timed or not, include those on the perfect crystal, and the semilocal search for the defect's structures."]}}